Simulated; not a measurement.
{"defect": "N in place of O", "place": "9.7 Å from the electrode's outer plane at interface 1, in the amorphous SiO₂", "stack": "amorphous SiO₂ between Ru(0001) electrodes with 1.1 more O per nm²", "series": ["N in place of O, in a stack of amorphous SiO₂ between Ru(0001) electrodes with 1.1 more O per nm², by its depth", "Impurities in place of O in the middle of the oxide, in a stack of amorphous SiO₂ between Ru(0001) electrodes with 1.1 more O per nm², by the element", "N in place of O in the middle of the oxide, for amorphous SiO₂ between electrodes, by the electrode"], "model": "The clean cell has 185 atoms and an area of 95 Å², with sides of 9.8 and 9.8 Å. It repeats the electrode and the oxide with no vacuum, so it's a shorted capacitor with two interfaces, whose outer planes of metal are 21.1 Å apart. The electrode is 5 atomic planes of hcp Ru(0001). It has r²SCAN's lattice. The oxide has 1 O atom beyond its formula for each interface. The learned potential PET-MAD melted the oxide and cooled it over 19 ps to its bulk's density, with springs that kept the electrode whole, the silica fully bonded and the layers from mixing. r²SCAN took the lowest of 2 such stacks, tried 14 local disturbances on it (none of the last round lowered it by over 0.06 eV), and relaxed its atoms and period. A later switch of two bonds lowered it by 0.7 eV, and is included. It is one model, and a real interface has many structures. A barrier comes from a straight line through the oxide's inner potentials, extended towards the metal, though in a glass they can bend. ", "method": "Plane-wave PAW DFT, with waves that fade out about a cutoff of 510 eV and end at 561, a shifted 2×2×1 k-mesh and 0.2 eV of Gaussian smearing, extrapolated to none. The meta-GGA r²SCAN and the screened hybrid HSE06 each relaxed all the atoms, and the meta-GGA LAK is a single point on r²SCAN's structures. Each functional's last run had a search for lower electronic states, and a free spin unless a note says otherwise. A hybrid gives the oxide the widest gap of these, and is the least suited to the metal. The learned potential PET-MAD relaxed 14 starts at this site. r²SCAN relaxed 2 of the resulting forms, and then the lowest with its ions moved as for a higher and a lower charge. HSE06 began from r²SCAN's lowest, from any near rival of another charge, and with those moves if a level lay near the Fermi level. Before r²SCAN's lowest form was chosen, another learned potential relaxed 64 distortions of the best so far, and r²SCAN relaxed 2 of the new forms that it gave. The lattice is the clean stack's. Every formation energy includes r²SCAN's step to a 4×4×1 mesh, which is −0.00 eV. The oxide's band edges are its bulk's in the same functional, lined up by the potential at its inner atoms. A glass's lie in the tails of its bands. The cell is neutral, so any charge on the defect comes from the electrodes, whose Fermi level sets it. Every value is for this cell's 10.5 × 10¹³ defects per cm², with no correction to a lone defect. Inside the oxide that density favours smaller charges, lowers a positive defect's levels and raises a negative one's. No value has vibrations or temperature.", "known_errors": "Against 10 measured barriers for electrons, in stacks with stoichiometric interfaces, HSE06 was 1.34 eV off on average (42% of their size), mostly too low. That failed our check, as it did no better between like cases than predicting no change. Against 8 measured barriers for electrons, in stacks with oxidised interfaces, HSE06 was 0.80 eV off on average (25% of their size), mostly too low. That failed our check, as it did no better between like cases than predicting no change. A defect's shift of the barrier had the measured sign in 9 of 9 cases in HSE06, as a median over sites, though 7 of those medians were under 0.1 eV. No formation energy or size of a shift was checked. Where this model's barriers differ from a real gate's, a defect inside the oxide can take another charge there, and its energy differs by about its charge times that. In r²SCAN, doubling the cell's area (at one k-point) lowered the formation energies of charged defects inside the oxide by 0.07 to 0.21 eV in HfO₂ (four cases, averaging 3.5% of their mean size) and by 0.4 to 0.5 eV in SiO₂ (three, 23%). It moved two in amorphous Al₂O₃ by −0.1 and +0.7 eV, the second of which had rebuilt the small cell's glass, and two at an interface by up to 0.06 eV. A harder search, from other random starts, agreed within 0.02 eV in 22 of 23 sampled cases, and lowered one O vacancy in a glass by 1.4 eV (23%). Both used only PET-MAD. Further starts from another learned potential lowered 5 of 50 cases by over 0.1 eV, by a median of 0.4 eV (19%) and up to 4.8, and the method says whether this case had those. No search annealed, so a lower form can still be missed, above all in a glass.", "notes": ["In HSE06 and r²SCAN the bonding also changed over 5 Å from the defect (Ru74–O181, Ru74–O165 and Ru75–O181), which is particular to this model, and the bands' shifts include that dipole. Atoms there moved by up to 1.1 Å, so in another cell the energy could differ by half an eV or more.", "By a continuum model that is good to about a factor of two, with a charge of −1 its periodic copies raise the formation energy by roughly 0.5 eV, against a lone defect's between the same electrodes.", "With a free spin HSE06 makes a false magnet of this electrode (0.32 μB on its average atom), which its values here include.", "In HSE06 the spins of far atoms differ from the clean stack's, which adds noise to that energy."], "conventions": "A formation energy exchanges atoms with N₂ molecules and O₂ molecules. Edges and peaks count from the Fermi level, and the near atoms' places from the defect, with z rising through the oxide from interface 1 to 2. The barrier runs from the Fermi level to the oxide's conduction edge, and HSE06's is for its own relaxed stack. The bands' shift fades towards a far electrode because the two are shorted. A peak is one in the density of Kohn–Sham states on the oxide's atoms near the defect, between −5 and +2.8 eV, and isn't a charge transition level. An orbital of both spins that lay wholly on those atoms would count as two states. The defect's charge state counts from the clean site, and is inferred from the count of electrons, the spin and the electrode's gain of Bader electrons, where those agree. Other charge states are given if they were found within 0.7 eV in r²SCAN, or 0.35 in HSE06. The electrode's gain is a tenth to four fifths of the charge, since the oxide's polarisation offsets part of it, and its outer layer can take part.", "the_site_in_the_clean_stack_in_r²SCAN": [{"atom": "O87", "bonds_angstrom": ["Si 1.61", "Si 1.63"], "bader_charge": -1.68}], "formation_energy_eV": {"HSE06": 4.97, "LAK": 4.77, "r²SCAN": 4.89}, "inferred_charge_state": {"HSE06": "−1", "LAK": "−1", "r²SCAN": "−1"}, "electron_barrier_of_the_clean_interface_eV": {"HSE06": 3.37, "LAK": 2.76, "r²SCAN": 3.07}, "agreement_of_the_functionals": {"formation_energy": "the same sign in all, with a spread of 0.20 eV, or 4% of its mean size"}, "relaxed_structure": {"HSE06": {"bonds_angstrom": {"N186": {"Si128": 1.7, "Si117": 1.77, "Si152": 1.9}}, "new_bonds_between_host_atoms_angstrom": {"Ru74–O181": 2.2, "O132–Si152": 1.75}, "broken_bonds_angstrom": {"Ru74–O165": 2.7, "Si117–O132": 2.8}, "largest_move_of_a_host_atom_angstrom": {"within 5 Å": 1.73, "beyond": 1.12}, "near_atoms_angstrom": {"N186": [0.0, 0.0, 0.0], "Si128": [-0.79, -1.5, 0.16], "Si117": [1.72, 0.43, 0.05], "Si152": [-1.12, 1.37, -0.69], "O132": [0.12, 1.67, -1.88], "O99": [-2.48, 1.0, 0.32], "O159": [-1.15, -2.06, -1.33], "O170": [1.8, 2.03, 0.37], "O98": [0.1, -2.59, 0.97], "O177": [-0.71, 2.66, 0.3], "O93": [-2.25, -1.58, 0.91], "O147": [2.65, -0.23, 1.24], "O143": [2.64, 0.14, -1.28], "Si130": [0.65, 2.91, 1.09], "O154": [-2.27, 1.46, -1.97], "O161": [0.82, 2.44, 2.67], "O90": [-2.11, 1.21, 2.91]}}, "r²SCAN": {"bonds_angstrom": {"N186": {"Si128": 1.7, "Si117": 1.78, "Si152": 1.9}}, "new_bonds_between_host_atoms_angstrom": {"Ru74–O181": 2.38, "Ru75–O181": 2.44, "O132–Si152": 1.76}, "broken_bonds_angstrom": {"Si117–O132": 2.8}, "largest_move_of_a_host_atom_angstrom": {"within 5 Å": 1.75, "beyond": 1.13}}}, "other_minima_without_the_electronic_search": {"HSE06": [{"eV_higher": 0.39, "bonded_to": "two Si", "spin_in_the_oxide_muB": 0.7}], "r²SCAN": [{"eV_higher": 0.2, "bonded_to": "three Si"}, {"eV_higher": 0.25, "bonded_to": "two Si", "spin_in_the_oxide_muB": 0.5}, {"eV_higher": 0.89, "bonded_to": "three Si", "spin_in_the_oxide_muB": 0.4}]}, "electrons": {"HSE06": {"oxide_edges_nearest_the_defect_in_the_clean_stack_eV": {"valence": -4.15, "conduction": 3.32}, "those_edges_as_the_layer_of_defects_shifts_them_eV": {"valence": -2.24, "conduction": 5.23}, "peaks_that_it_adds_in_that_gap": [{"eV": -1.68, "state": "filled", "states_on_the_near_atoms": 5.1, "mostly_on": ["O99", "O132", "O154", "O177"]}, {"eV": -0.93, "state": "filled", "states_on_the_near_atoms": 1.9, "mostly_on": ["N186"]}], "bader_electrons_gained_by_the_electrode": -0.62, "bader_charges": {"N186": -2.33, "Si128": 3.3, "Si117": 3.29, "Si152": 3.31}, "their_changes_from_the_clean_stack": {"Si128": -0.05, "Si117": -0.04, "Si152": -0.04}, "spin_on_the_near_atoms_muB": 0.0, "shift_of_the_oxide's_bands_eV_by_distance_from_that_interface": {"5 Å": 1.36, "8 Å": 1.91, "12 Å": 1.77, "15 Å": 1.15, "17 Å": 0.64}}, "LAK": {"oxide_edges_nearest_the_defect_in_the_clean_stack_eV": {"valence": -3.48, "conduction": 2.74}, "those_edges_as_the_layer_of_defects_shifts_them_eV": {"valence": -1.67, "conduction": 4.54}, "peaks_that_it_adds_in_that_gap": [{"eV": -1.08, "state": "filled", "states_on_the_near_atoms": 4.8, "mostly_on": ["O99", "O154", "O132", "O177"]}, {"eV": -0.49, "state": "filled", "states_on_the_near_atoms": 1.9, "mostly_on": ["N186", "O132"]}], "bader_electrons_gained_by_the_electrode": -0.62, "bader_charges": {"N186": -2.38, "Si128": 3.35, "Si117": 3.34, "Si152": 3.36}, "their_changes_from_the_clean_stack": {"Si128": -0.04, "Si117": -0.03, "Si152": -0.04}, "spin_on_the_near_atoms_muB": 0.0, "shift_of_the_oxide's_bands_eV_by_distance_from_that_interface": {"5 Å": 1.26, "8 Å": 1.81, "12 Å": 1.7, "15 Å": 1.09, "17 Å": 0.62}}, "r²SCAN": {"oxide_edges_nearest_the_defect_in_the_clean_stack_eV": {"valence": -3.33, "conduction": 3.03}, "those_edges_as_the_layer_of_defects_shifts_them_eV": {"valence": -1.54, "conduction": 4.83}, "peaks_that_it_adds_in_that_gap": [{"eV": -0.98, "state": "filled", "states_on_the_near_atoms": 5.1, "mostly_on": ["O99", "O132", "O154", "O177"]}, {"eV": -0.38, "state": "filled", "states_on_the_near_atoms": 1.9, "mostly_on": ["N186", "O132"]}], "bader_electrons_gained_by_the_electrode": -0.61, "bader_charges": {"N186": -2.34, "Si128": 3.32, "Si117": 3.31, "Si152": 3.33}, "their_changes_from_the_clean_stack": {"Si128": -0.04, "Si117": -0.03, "Si152": -0.04}, "spin_on_the_near_atoms_muB": 0.0, "shift_of_the_oxide's_bands_eV_by_distance_from_that_interface": {"5 Å": 1.26, "8 Å": 1.8, "12 Å": 1.68, "15 Å": 1.08, "17 Å": 0.61}}}, "run_times": ["search of the defect's forms with the learned potential PET-MAD (185 atoms): 164 s on 16 vCPUs (AMD EPYC).", "relaxation with r²SCAN, 8 runs (185 atoms): 163 to 1,343 s each on 16 vCPUs (AMD EPYC, Intel Xeon).", "single point with r²SCAN, 5 runs (185 atoms): 195 to 714 s each on 16 vCPUs (AMD EPYC, Intel Xeon).", "relaxations with a learned potential, and not DFT (185 atoms): 11 s on one shared H100.", "single point with HSE06, 2 runs (185 atoms): 230 to 1,002 s each on one H200.", "relaxation with HSE06 (185 atoms): 164 s on one H100.", "single point with HSE06 (185 atoms): 198 s on one H100.", "relaxation with HSE06, 4 runs (185 atoms): 95 to 112 s each on one H200.", "single point with LAK, 3 runs (185 atoms): 747 to 1,246 s each on 16 vCPUs (AMD EPYC, Intel Xeon)."]}